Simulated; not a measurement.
{"property": "binding of a point defect to a dislocation", "host": "Si", "host_structure": "diamond-cubic", "dislocation": "90° Shockley partial", "burgers_vector": "1/6⟨112⟩, 2.22 Å long", "line": "⟨110⟩", "glide_plane": "{111}", "form": "glide set, with the double-period reconstruction", "defect": "interstitial Ga", "series": ["Interstitials at the 90° Shockley partial (double period) in Si, by defect", "Interstitial Ga at the dislocations of Si, by dislocation", "Interstitial Ga at the 90° Shockley partial (double period) in diamond-cubic elements, by host"], "definition": "The defect's energy in the perfect crystal less that at its best place found at the core, each over the same cell without it, so that a positive value means attraction. The defect is defined by the atoms added and removed, and may take any shape. The main value has the Fermi level at the middle of each method's own gap, and on each side the charge that HSE06 makes stable there, among those found. The cores' own bands keep their filling.", "cell": "A periodic cell of 576 atoms, 15.4 Å long along the line, has two straight dislocations of opposite sign, joined by a ribbon of intrinsic stacking fault. Each lies 19 Å from the nearest other, and the cell was strained to cancel its mean stress, except along the line. One dislocation takes the defect.", "method": "Plane-wave PAW DFT in our DFT code, at 0 K, with no vibrations or spin–orbit coupling. Every run has a cutoff of 330 eV (the middle of its fade, and below the program's default for many elements) and Gaussian smearing of 0.01 eV. r²SCAN relaxed the structures, at its own lattice. The values in HSE06 and a dielectric-dependent r²SCAN hybrid (8.5% exact exchange, which is 1/ε∞ in r²SCAN) are single points on those. Each supercell's energy follows our DFT code's search for lower electronic states, magnetic ones included. The reference is a perfect supercell of 576 atoms with the same length along the line. Forces are under 0.02 eV/Å, at the k-point (¼, ¼, ¼). Charged cells have Kumagai and Oba's correction, with r²SCAN's static permittivity (a mean of 11.7), and the two cells are aligned by the potential at the atoms farthest from the cores. A charge counts only where our own test finds its carriers bound to the defect, and not spread through the cell or along a core. A carrier that only a hybrid's own relaxation would trap is missed.", "search": "At the core the learned potential PET-MAD made 96 relaxations, from unlike hollows and other places and from random leaps. At each charge of the main search another learned potential relaxed 76 starts. In 120 more in all, the interstitial had changed places with a near atom. DFT relaxed 17 structures: the lowest of those, and at other charges its own lowest. The perfect crystal was searched likewise, with 10 in DFT.", "known_errors": "This kind of calculation missed its small check against measurements. In Si, r²SCAN binds neutral O 44% and neutral B 90% more strongly than measured, and neutral Au 53% more weakly, though measurements average over sites. A weaker check of sites, mostly against images of nitride alloys, passed with 9 of 10: in eight cases in GaN, AlN and diamond (four from one experiment) r²SCAN puts the solute on the observed side of the core, as its size alone would, and in GaN it picks the dislocation that gathers more Al, but not the one that gathers more Mg. Binding energies in other hosts, and the charge levels, are unchecked. In 15 repeats, a cell with 1.8 times the atoms changed r²SCAN's binding by 0.025 eV (3%) on average, and by up to 0.08 eV (20%) for a charged dopant in GaAs. In 5, a longer line changed it by 0.016 eV (1%) on average. In 29 random cases, two searches from different seeds, one twice as wide and neither with exchanges of atoms, gave main values within 0.05 eV in 25. For a vacancy and an interstitial in SiC they differed by 0.6 and 0.7 eV (19 and 66%). In 6 cases the energy at some charge differed by over 0.1 eV, so the other charges and the levels are less sure. On 67 bindings in 14 semiconductors, r²SCAN in VASP differed by 0.024 eV (2%) on average, and at most by 0.18 eV (43%), for Cu in InP. That leaves out five in which VASP ended in another spin state, and those in which it gave no value. In 58 tests of r²SCAN, PBEsol and RPBE on small cells, these settings gave forces within 0.5% of those at 600 eV with the default cores.", "charge": {"at_the_core": 1, "in_the_perfect_crystal": 1}, "binding_energy_eV": {"r²SCAN": 1.21, "HSE06": 1.36, "dielectric-dependent r²SCAN hybrid": 1.25}, "agreement": "All find attraction. They span 0.15 eV, or 12% of their mean size.", "by_charge": {"+3": {"r²SCAN at the core": "leaves holes in a band", "r²SCAN in the perfect crystal": "leaves holes in a band"}, "+1": {"r²SCAN at the core": "10 Si at 2.64–3.06 Å, 0.0 μB", "r²SCAN in the perfect crystal": "10 Si at 2.48–2.79 Å, 0.0 μB", "binding_eV": {"r²SCAN": 1.21, "HSE06": 1.36}}, "0": {"r²SCAN at the core": "5 Si at 2.44–2.61 Å, 1.0 μB, but not stable while the clean core is neutral, so the core itself may hold these carriers", "r²SCAN in the perfect crystal": "leaves electrons in a band"}, "−1": {"r²SCAN at the core": "5 Si at 2.43–2.61 Å, 0.0 μB, but not stable while the clean core is neutral, so the core itself may hold these carriers", "r²SCAN in the perfect crystal": "5 Si at 2.32–2.64 Å, 0.0 μB, and metastable, as freeing carriers to a band gains 0.50 eV"}, "−3": {"r²SCAN at the core": "leaves electrons in a band", "r²SCAN in the perfect crystal": "leaves electrons in a band"}}, "charge_levels": {"about": "Transitions between the charges that count, in eV above the perfect crystal's valence edge, so with no shallow, hydrogen-like ones. HSE06 has only the charges that r²SCAN makes stable in or near its gap, at the core or in the crystal. The core's are given only within the window in which the clean core stays neutral, as judged by the clean array's bands and by opening a bond to trap two carriers.", "r²SCAN": {"crystal's_gap": 0.77, "in_the_perfect_crystal": "none found", "window": [0.07, 0.59], "at_the_core": "none found", "binding_eV_with_the_Fermi_level_at_the_window's_ends": [1.21, 1.21]}, "HSE06": {"crystal's_gap": 1.15, "in_the_perfect_crystal": "none found", "window": [0.09, 0.97], "at_the_core": "none found", "binding_eV_with_the_Fermi_level_at_the_window's_ends": [1.36, 1.36]}}, "by_place": {"about": "r²SCAN's binding at each unlike place that it relaxed, with the charge +1 there and in the perfect crystal.", "columns": ["x from the core's middle (Å)", "y", "the clean site's volume (% over the crystal's)", "nearest atoms", "binding (eV)"], "rows": [[1.4, 1.2, 3.4, "10 Si at 2.64–3.06 Å", 1.21], [-1.4, 1.0, 3.1, "10 Si at 2.59–3.20 Å", 1.0], [4.3, 0.4, 1.6, "5 Si at 2.33–2.75 Å", 0.77], [1.7, -1.1, 0.3, "10 Si at 2.52–3.10 Å", 0.77], [-1.4, -0.7, 1.0, "9 Si at 2.48–3.03 Å", 0.68], [-0.7, 0.0, 1.9, "4 Si at 2.40–2.75 Å", 0.49]]}, "structures_in_r²SCAN": {"about": "Of the main states. Atoms are given in Å from the guest, with z along the line, and at the core y normal to {111}. The crystal's nearest neighbours are 2.36 Å apart. An interstitial's clean site is the six nearest atoms of the clean cell. A Löwdin charge depends on its basis, and suits only a comparison of the two places.", "clean_core": {"period_ang": 7.7, "in_7.70_ang_of_line": {"rings_of_3_4_5_or_7_atoms": {"5": 4, "7": 8}, "atoms_without_their_four_usual_neighbours": {}}, "shortest_and_longest_bonds_ang": {"Si–Si": [2.31, 2.46]}, "least_and_greatest_bond_angle_deg": [94, 134]}, "at_the_core": {"ang_from_the_core's_middle": 1.8, "side": "away from the extra half-plane (stretched)", "clean_site's_Voronoi_volume_percent_over_the_crystal's": 3.4, "electron's_potential_energy_at_the_clean_site_over_the_far_atoms'_eV": -0.16, "nearest_atoms": "10 Si at 2.64–3.06 Å", "host_atoms_that_moved_over_0.3_bonds": 0, "Lowdin_charge_e": 0.02, "moment_added_to_the_cell_muB": 0.0, "charge_correction_eV": 0.06, "atoms": ["Ga 0.00 0.00 0.00", "Si 2.53 -0.74 0.06", "Si -2.17 -0.76 -1.38", "Si 2.15 1.66 0.18", "Si -0.66 -0.73 2.55", "Si -1.51 1.59 -1.64", "Si -2.04 -1.72 0.90", "Si 1.47 -1.65 -1.96", "Si -1.22 1.60 2.24", "Si 1.58 -1.51 2.08", "Si 0.89 2.35 -1.74", "Si 1.01 2.45 2.15", "Si -2.56 2.35 0.33", "Si -0.76 -1.68 -3.00", "Si -1.42 -3.95 0.38"]}, "in_the_perfect_crystal": {"nearest_atoms": "10 Si at 2.48–2.79 Å", "host_atoms_that_moved_over_0.3_bonds": 0, "Lowdin_charge_e": -0.04, "moment_added_to_the_cell_muB": 0.0, "charge_correction_eV": 0.06, "atoms": ["Ga 0.00 0.00 0.00", "Si -1.18 0.83 -2.02", "Si -1.17 0.83 2.02", "Si 2.34 0.83 0.00", "Si 0.00 -2.48 0.00", "Si 2.27 -1.60 0.00", "Si 1.13 1.61 -1.96", "Si -1.14 -1.60 -1.96", "Si 1.13 1.61 1.97", "Si -1.14 -1.60 1.96", "Si -2.27 1.61 0.00"]}}, "run_times": ["r²SCAN relaxation of the host alone in the dipole's cell, with a search for lower electronic states, in our DFT code (576 atoms): 339 s on 32 vCPUs (AMD EPYC).", "a search of a defect's sites and shapes, with the learned potential PET-MAD, 2 runs (576 atoms): 298 to 452 s each on 16 vCPUs (AMD EPYC, Intel Xeon).", "r²SCAN relaxation of the defect in the dipole's cell, with a search for lower electronic states, in our DFT code, 17 runs (577 atoms): 27 to 64 s each on one H100.", "relaxations with a learned potential, and not DFT, 14 runs (577 atoms): 6 to 17 s each on one shared H100.", "r²SCAN relaxation of the host after the guest has left, in the dipole's cell, with a search for lower electronic states, in our DFT code, 2 runs (576 atoms): 33 s each on one H100.", "HSE06 single point of the defect in the dipole's cell, with a search for lower electronic states, in our DFT code, 2 runs (577 atoms): 47 s each on one H100.", "HSE06 single point of the host alone in the dipole's cell, with a search for lower electronic states, in our DFT code (576 atoms): 44 s on one H200.", "r²SCAN relaxation of carriers that the clean core traps, in the dipole's cell, with a search for lower electronic states, in our DFT code, 2 runs (576 atoms): 328 to 339 s each on 32 vCPUs (AMD EPYC).", "dielectric-dependent r²SCAN hybrid single point of the defect in the dipole's cell, with a search for lower electronic states, in our DFT code (577 atoms): 61 s on one H100.", "dielectric-dependent r²SCAN hybrid single point of the host alone in the dipole's cell, with a search for lower electronic states, in our DFT code (576 atoms): 54 s on one H200.", "r²SCAN relaxation of the host alone in the perfect supercell, with a search for lower electronic states, in our DFT code (576 atoms): 321 s on 32 vCPUs (AMD EPYC).", "r²SCAN relaxation of the defect in the perfect supercell, with a search for lower electronic states, in our DFT code, 10 runs (577 atoms): 26 to 64 s each on one H100.", "HSE06 single point of the defect in the perfect supercell, with a search for lower electronic states, in our DFT code, 2 runs (577 atoms): 47 to 56 s each on one H100.", "HSE06 single point of the host alone in the perfect supercell, with a search for lower electronic states, in our DFT code (576 atoms): 47 s on one H100.", "dielectric-dependent r²SCAN hybrid single point of the defect in the perfect supercell, with a search for lower electronic states, in our DFT code (577 atoms): 60 s on one H100.", "dielectric-dependent r²SCAN hybrid single point of the host alone in the perfect supercell, with a search for lower electronic states, in our DFT code (576 atoms): 56 s on one H200."]}